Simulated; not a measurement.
{"formula": "Ba4PtTi2O10", "space_group": "Cmce", "property": "point defect", "of": {"defect": "K on Ba's site", "site": ["Ba", "8f", 0, 0.2346, 0.1049]}, "method": {"name": "r²SCAN supercell at one k-point, searched from several starting structures in PBEsol, relaxed in VASP, given its energies by single points in our DFT code, corrected for its size, and set against HSE06's band edges", "program": "VASP 6.6.1 for the supercells' structures, with our DFT code for their energies, our DFT code for the band edges and the permittivity, and pydefect 0.10.1 for the correction", "known_error": "Twenty-four acceptors' levels were 0.26 eV from measured ones on average, and mostly too deep, and localised holes were up to 0.8 eV too deep; formation energies were 0.5 eV off for Schottky and Frenkel pairs, nearly all in halides, and a like calculation of neutral oxygen vacancies was 0.8 eV off. All those tests but the oxygen vacancies' had VASP's energies for the supercells, and not our DFT code's. The cells weren't relaxed again in our DFT code, which would usually change the energies only slightly. A capture's relaxation and emission peak are more sensitive to that."}, "notes": ["Charges from +1 to −1 were calculated, in a supercell of 102 atoms whose images lie 11.0 Å apart. There, at one mean-value k-point, away from Γ, VASP relaxed eleven defect structures with PBEsol, and then, with r²SCAN, the best at each charge that the defect held. A relaxation stops, often at its first step in the second functional, once it is predicted to gain under 4 meV more in the first or 8 meV in the second, and that gain is counted. One that runs out of steps may have up to 50 meV left. The size correction (after Kumagai and Oba) uses a static permittivity of 17 to 35 by axis. Of two sites it is on the one that is lowest at a charge of −1, by 0.25 eV in PBEsol. Its other charges were started only there, and on another site its levels may differ.", "Only the nearest neighbours are listed, so longer bonds may be left out. In such a compound of Pt and Ti, HSE06's gap may be too wide as well as too narrow, and the levels' depths err with it. The edges' error also passes into the formation energies of charged states, and of those with a shallow or localised carrier.", "The remaining notes are on the crystal's structure and ground state.", "In our tests on compounds of Rh, Ir, Pd, Pt or Au with oxygen or a halogen, the gap in r²SCAN was typically 30 to 50% narrower than HSE06's, which may itself be too wide.", "With spin–orbit coupling a gap in r²SCAN is usually too narrow, so it needn't be nearer the real one than the gap without."], "caution": "Some of these results are doubtful; see the notes after them.", "structure": {"cell": {"a": 5.786, "b": 13.403, "c": 13.134}, "sites": [["Ba", "8f", 0, 0.0306, 0.3593], ["Ba", "8f", 0, 0.2346, 0.1049], ["Pt", "4a", 0, 0, 0], ["Ti", "8f", 0, 0.1368, 0.8444], ["O", "8e", 0.25, 0.3767, 0.25], ["O", "8f", 0, 0.0352, 0.151], ["O", "8f", 0, 0.2302, 0.351], ["O", "16g", 0.2251, 0.1095, 0.9615]], "relaxed_in": "r²SCAN", "starting_structure": "a calculated one from the Materials Project"}, "values": {"host_band_gap_eV": 3.71, "stable_charges": [0, -1], "further_charges_may_be_stable": true, "transition_levels": [{"charges": "0/-1", "above_valence_band_eV": 0.8, "below_conduction_band_eV": 2.9, "kind": "hole localised at the defect"}], "formation_energy_with_fermi_level_at_valence_band_top_eV": {"0": 0.73, "-1": 1.54}, "formation_energy_with_fermi_level_in_mid_gap_eV": -0.32, "growth_for_these_energies": {"favours_the_defect": "most", "chemical_potentials_from_elements_at_0_K_eV": {"K": -2.06, "Ba": -5.25}, "in_equilibrium_with": ["O₂ gas at 1000 K and 1 bar", "solid Ba₆PtTi₅O₁₈ from the Materials Project", "solid K₃Pt₂O₄ from the Materials Project", "solid K₂TiO₃ from the Materials Project"]}, "unpaired_electrons": {"0": 1, "-1": 0}, "capture_of_a_carrier": {"charge_before": 0, "captures": "electron", "zero_phonon_line_eV": 2.9, "relaxation_energy_eV": 0.77, "mean_phonon_energy_meV": 69, "huang_rhys_factor": 11.1, "classical_barrier_to_nonradiative_capture_eV": 1.49, "emission_peak_if_radiative_eV": 2.13, "emission_width_at_300_K_eV": 0.58}}, "ground_state": {"method": "r²SCAN", "program": "our DFT code", "energy_above_hull_meV_per_atom": 0, "magnetic_order": "none"}, "notes_on_the_results": {"notes": ["Aligned by the mean electrostatic potential, HSE06's valence-band top lies 0.85 eV below r²SCAN's, and its conduction-band bottom 0.46 eV above r²SCAN's, whose gap is 2.40 eV with the supercell's settings. These values leave out spin–orbit coupling, which narrows the ground state's gap by 0.11 eV. Unless it is said below, a deep level stays put while those edges move, so its depth changes by that edge's shift.", "The formation energies and levels are from single points in our DFT code with r²SCAN, at the same k-point, on the structures that VASP relaxed: the perfect cell's and the defect's at charges of +1, 0 and −1, and also as the trapped hole distorts it. The elements' energies are our DFT code's too, as the chemical potentials are. The structures, the spins, the orbitals that decide which states count and the relaxation that follows a capture are VASP's. So are r²SCAN's own gap and band edges above, and the energy by which the perfect crystal traps a carrier, which therefore compares only roughly with the energies here.", "At the level (0/−1) the hole is localised on a single Pt (one with 6 O neighbours). Its energy is taken from the orbital that it empties, in the distorted cell with that orbital filled, since r²SCAN would spread it out, and moves with the valence-band top from r²SCAN to HSE06. It isn't known whether the defect can turn positive, since no starting structure put a second hole into the first one's distortion.", "At a charge of −1, it has 10 O at 2.81 to 3.33 Å and 2 Ti at 3.43 Å, where Ba had 10 O at 2.74 to 3.23 Å and 2 Ti at 3.43 Å. At a charge of 0 the defect has the localised hole. 48% of its orbital is on one Pt, with 37% in all on three O nearby. The Pt's 6 bonds to O, of 2.03 Å, shorten by between 0.00 and 0.08 Å.", "At a charge of 0 the defect can capture an electron from the conduction-band bottom, which frees 2.90 eV. The atoms then move, by 2.0 amu^½ Å in mass-weighted distance, and give 0.77 eV to phonons, so the emission peaks at 2.13 eV. Of that relaxation, 0.27 eV is the correction for the cell's size, mostly for the ions' polarisation beyond it. The motion and its forces are only those within the cell. By the forces that set off that motion, the phonons' mean energy is 69 meV, and so the Huang–Rhys factor is 11. That makes the band 0.54 eV wide at half its height in the cold, and 0.58 eV at 300 K. The two states' parabolas cross 1.5 eV up, which is the classical barrier to capture without light. Any error in HSE06's gap passes into these energies. Stiff modes rule the phonons' mean energy, so the Huang–Rhys factor is a lower bound. The electron is taken from its band's edge, though by this method it first traps itself in this crystal, by 0.23 eV, which would lower the zero-phonon line by as much. In our tests in GaN, this method's emission peaks were 0.15 to 0.9 eV too low.", "By this method a hole also traps itself in the perfect crystal, by 0.55 eV, so no more than the rest of its depth binds it to the defect.", "With the Fermi level at the valence-band top, the formation energy is 2.05 eV at a charge of +1. By these runs that charge is never stable, and in a larger cell the defect may not keep it.", "O₂ is taken as no richer than at 1000 K and 1 bar, and all else is at 0 K. With the Fermi level less than 2.17 eV below the conduction-band bottom its energy is below zero, so it would form until it had pushed the Fermi level back.", "The remaining notes are on the crystal's structure and ground state.", "The ground state's band edges weren't searched for again with spin–orbit coupling, so its gap with that may be too wide."]}, "run_times": {"this_property": ["Our DFT code, HSE06 single point with band energies (34 atoms, 24 k-points, bands at 1 k-point): 3.3 min on 32 vCPUs (AMD EPYC).", "Our DFT code, r²SCAN single point with band energies (34 atoms, 75 k-points, bands at 4 k-points): 15 s on 16 vCPUs (AMD EPYC).", "Our DFT code, r²SCAN DFPT Γ-point phonons, permittivity and Born charges with their ground state (34 atoms, 30 k-points, further k-points of its own for the field's response): 3.3 min on 16 vCPUs (AMD EPYC).", "pydefect, finite-size charge corrections, 21 runs: 2 to 6 s each on 4 vCPUs (AMD EPYC), summing to 71 s.", "Our DFT code, r²SCAN single point, 5 runs (102 atoms, 1 k-point): from 47 s (charged cell) to 3.2 min (spin-polarised) on 4 vCPUs (Intel Xeon), summing to 7.5 min.", "Our DFT code, r²SCAN single point with band energies (34 atoms, 75 k-points, bands at 13 k-points): 86 s on 4 vCPUs (Intel Xeon).", "Its runs, timed or not, include those on the perfect crystal, and any on an element, but not those behind its hull of competing phases."]}}